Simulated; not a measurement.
{"formula": "Sn3Ge", "space_group": "P-4m2", "property": "surface energy and work function", "of": {"face": "(1 0 0)", "terminations": ["2 Sn, with SnGe at 2.24 Å beneath it as cut", "SnGe, with 2 Sn at 2.24 Å beneath it as cut"]}, "method": {"name": "r²SCAN on a slab", "program": "dft", "known_error": "In our r²SCAN tests, work functions were 0.2 eV too low on average and up to 0.7 (37 faces of 16 crystals), and five elements' mean surface energies within 21% of measurement; compounds' are untested."}, "notes": ["The surface stress is rough: in our test on one face of a metal, it went from 0.8 to 1.9 N/m with the mesh and the thickness.", "The cut breaks 3.5 Sn–Ge (2.69 Å) and 3.5 Sn–Sn (2.81 Å) bonds per nm², for the two new faces together.", "The slab's two sides differ, so its energy and stress are their means, and any pair of numbers is in the order of the terminations.", "The slab is bare and stoichiometric. A learned potential (PET-OMat) chose its cut and starting positions, from which r²SCAN relaxed it, with its middle held. A reconstruction may have been missed, and no other thickness was tried.", "The values leave out spin–orbit coupling.", "The remaining notes are on the crystal's structure and ground state.", "r²SCAN puts grey tin, the reference for Sn, about 0.1 eV per atom too far below white tin, the metal (against the real difference in Mehl et al., arXiv:2010.07168). So a metal's formation energy can be about 0.1 eV too high for each Sn atom, as our fit to measured intermetallics also finds, with a wide scatter. That changes its energy above the hull only where elemental Sn is a competing phase."], "values": {"mean_surface_energy_J_per_m2": 0.79, "work_function_eV": [4.42, 4.45], "mean_tensile_surface_stress_averaged_over_directions_N_per_m": 0.0, "outer_atoms_move_out_from_slab_middle_A": [{"Sn": {"least": -0.6, "greatest": 0.25}}, {"Sn": -0.5, "Ge": 0.25}]}, "structure": {"cell": {"a": 4.486, "c": 6.37}, "sites": [["Sn", "1a", 0, 0, 0], ["Sn", "2g", 0, 0.5, 0.266], ["Ge", "1c", 0.5, 0.5, 0.5]], "relaxed_in": "r²SCAN", "starting_structure": "an ordered model of a disordered alloy, made by putting other elements into a structure from the Materials Project or the Crystallography Open Database and relaxing it with the learned potential PET-OMat", "slab": {"atoms": 12, "thickness_A": 13.5, "surface_cell": {"a": 4.49, "b": 6.37, "gamma": 90.0}}}, "ground_state": {"method": "r²SCAN", "program": "dft", "energy_above_hull_meV_per_atom": 40, "magnetic_order": "none"}, "notes_on_the_results": {"notes": ["Another cut of this face gives 0.85 J/m²."]}, "run_times": {"this_property": ["The learned potential PET-OMat, first guess at the structure, which DFT may not use (4 atoms): 8 s on 4 vCPUs (Intel Xeon).", "The learned potential PET-OMat, screening and relaxations of candidate slabs, 3 runs (at most 112 atoms): from 34 s (1 face) to 3.2 min (12 faces) on 16 vCPUs (Intel Xeon), summing to 4.7 min.", "r²SCAN relaxation in a fixed cell, 5 runs (cell with vacuum): from 22 s (12 atoms, 54 k-points, 5 steps) to 2.5 min (32 atoms, 25 k-points, 11 steps) on 16 vCPUs (AMD EPYC), summing to 6.0 min.", "r²SCAN single point, 8 runs: from 15 s (8 atoms, 975 k-points) to 71 s (32 atoms, 49 k-points, cell with vacuum) on 16 vCPUs (AMD EPYC), summing to 4.5 min.", "r²SCAN single point, 2 runs (4 atoms): 32 s (1,755 k-points) and 51 s (1,638 k-points) on 4 vCPUs (AMD EPYC).", "Together these used 4.2 vCPU-hours.", "These runs were for 5 cuts of its faces together."]}}